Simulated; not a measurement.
{"formula": "SrCO3", "space_group": "Pmmn", "property": "electronic permittivity and Born charges", "method": {"name": "HSE06 perturbation theory, with the ions held, on the structure from r²SCAN", "program": "dft", "known_error": "In our tests of HSE06 on 19 crystals without moments, the electronic permittivity was typically 2% from the measured one, and at worst 35% too low."}, "notes": ["The indices and the reflectance, at normal incidence, hold well below the gap and above the vibrations, and the polarisability is by Clausius and Mossotti's relation. A single permittivity is a mean over directions, and the single index and the reflectance follow from the mean electronic permittivity. The principal indices are listed lowest first, and the birefringence is their spread.", "Tensors have x along a and y in the plane of a and b, and a Born tensor is that of the atom at its site's listed position, with a row for each direction of the field. An element's sites are numbered in the structure's order.", "The structure's stability wasn't tested in HSE06.", "The remaining notes are on the crystal's structure and ground state.", "The gap in r²SCAN is typically 20 to 30% too narrow, by our tests."], "values": {"electronic_permittivity": 2.87, "refractive_index": 1.69, "principal_refractive_indices": [1.586, 1.731, 1.759], "birefringence": 0.173, "reflectance_below_the_gap": 0.066, "electronic_polarisability_Å3_per_formula_unit": 5.33, "electronic_permittivity_tensor": [[2.51, 0, 0], [0, 3.09, 0], [0, 0, 3.0]], "born_charges_e": [{"site": "Sr", "mean": 2.64, "tensor": [[2.43, 0, 0], [0, 2.74, 0], [0, 0, 2.74]]}, {"site": "C", "mean": 2.18, "tensor": [[0.38, 0, 0], [0, 3.25, 0], [0, 0, 2.92]]}, {"site": "O1", "mean": -1.62, "tensor": [[-0.92, 0, 0], [0, -1.53, 0], [0, 0, -2.41]]}, {"site": "O2", "mean": -1.6, "tensor": [[-0.94, 0, 0], [0, -2.23, 0.58], [0, 0.52, -1.62]]}]}, "measured": ["Measured on SrCO3 (Pnma): refractive index 1.61 (at 589 nm).", "Measured on SrCO3 (strontianite, Pnma): size of the birefringence 0.148 (at 589 nm, gamma minus alpha).", "Measured on SrCO3 (strontianite, Pnma): size of the birefringence 0.15 (single crystal, at 589 nm)."], "structure": {"origin_choice": 2, "cell": {"a": 5.014, "b": 5.212, "c": 4.449}, "sites": [["Sr", "2a", 0.25, 0.25, 0.1191], ["C", "2b", 0.25, 0.75, 0.4941], ["O", "2b", 0.25, 0.75, 0.2034], ["O", "4e", 0.25, 0.5356, 0.6361]], "relaxed_in": "r²SCAN", "starting_structure": "a calculated one from the Open Quantum Materials Database"}, "ground_state": {"method": "r²SCAN", "program": "dft", "energy_above_hull_meV_per_atom": 91, "magnetic_order": "none"}, "notes_on_the_results": {"notes": ["The remaining notes are on the crystal's structure and ground state.", "The crystal lies 91 meV per atom above another structure of this formula, a measured one (COD 9008198) in space group Pnma."]}, "run_times": {"this_property": ["HSE06 single point (10 atoms, 24 k-points): 6 s on 16 vCPUs (AMD EPYC).", "HSE06 DFPT permittivity and Born charges with their ground state (10 atoms, 24 k-points, further k-points of its own for the field's response): 20 s on 16 vCPUs (AMD EPYC).", "Together these used 6.9 vCPU-minutes."]}}